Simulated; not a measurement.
{"formula": "Cr9CoB6", "space_group": "I4/m", "property": "magnetic moments under pressure", "method": {"name": "r²SCAN, from cells of slightly less and more volume with the shape and atoms relaxed, at 0 K", "program": "dft", "known_error": "In our tests of r²SCAN on three strongly magnetic metals, the net moment's fall with pressure was within 12% of the measured one in two of them, but three times too small in YFe₂, and in 29 crystals whose d ln m/d ln V was 1 or more, another meta-GGA found no magnetic order in half, and typically differed by a factor of two in the rest."}, "notes": ["r²SCAN can give V, Cr or Mn moments that are too large, or that the real metal lacks, and may then make it far too soft. In one test, on ten metals in which a third or more of the atoms were of those elements and had at least 1 μB, three bulk moduli were 24 to 43% below the measured ones, and the rest within 18%.", "The remaining notes are on the crystal's structure and ground state.", "r²SCAN puts the magnetic metals Cr, Fe and Co too low in energy beside many of their compounds, so one that has been made can seem unstable, most of all where that element is among its competing phases.", "r²SCAN can give a metal moments that are too large, or that the real one lacks, and can choose the wrong order."], "values": {"log_moment_slope_with_log_volume": 6.35, "hydrostatic_bulk_modulus_GPa": 205}, "structure": {"cell": {"a": 5.395, "c": 10.052}, "sites": [["Cr", "2a", 0, 0, 0], ["Cr", "16i", 0.1708, 0.3254, 0.1469], ["Co", "2b", 0, 0, 0.5], ["B", "4e", 0, 0, 0.2471], ["B", "8h", 0.1205, 0.6151, 0]], "relaxed_in": "r²SCAN", "starting_structure": "a calculated one, made by putting other elements into a structure from the Materials Project or the Crystallography Open Database and relaxing it with the learned potential PET-OMat"}, "ground_state": {"method": "r²SCAN", "program": "dft", "energy_above_hull_meV_per_atom": 44, "magnetic_order": "antiferromagnetic"}, "notes_on_the_results": {"notes": ["With 2% less and more volume (steps of 0.02 in ln V), and the shape and atoms relaxed, in the same magnetic order, the pressure changes by +4.45 and −3.75 GPa, which is a bulk modulus of 205 GPa. Each 1% of volume changes a by 0.34% and c by 0.32%.", "The integral of the spin density's size, which is 0.79 μB per atom, changes by −12.31% when squeezed and by +13.08% when stretched, so d ln m/d ln V is 6.35."]}, "run_times": {"this_property": ["r²SCAN relaxation in a fixed cell, 5 runs (32 atoms, 294 k-points, spin-polarised): from 45 s (2 steps) to 70 s (4 steps) on 16 vCPUs (AMD EPYC), summing to 4.8 min."]}}